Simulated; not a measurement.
{"formula": "Cu2Au6Al", "space_group": "P4_2/mnm", "property": "orbital make-up of the electronic states", "method": {"name": "r²SCAN, with Löwdin's projections of the states", "program": "our DFT code", "known_error": "In our tests on 61 crystals, our DFT code and VASP agreed within 0.05 eV on a centre and 1 point on a share nine times in ten, but another choice of orbitals often changes a share by 10 to 60% of itself, and typically moves a centre by 0.1 eV, or by 0.3 for an early metal's d and 0.7 for a metal's p."}, "notes": ["Our DFT code projects the states on free atoms' orbitals, made orthogonal by Löwdin's method, and our own script averages over energy, so counts and shares are approximate.", "A shell's centre is the mean energy of the middle 80% of its filled states, over all its element's atoms, and its marks are the means around their 10% and 90% points. Its count includes its share of the bonds, so a formally empty shell has one too.", "Energies are from the Fermi level, and states are counted down to −12 eV, or −17 for Al 3p. A shell may have gaps between its marks, so its centre is a mean and needn't be a level. Weight in a distant band can pull a mark far out, and the centre too.", "Densities of states are of both spins, and are converged to about 5%, except beside narrow peaks and in dips. Those at the Fermi level are averaged over about 0.1 eV, so beside a steep edge they take in its tail.", "These states are calculated without spin–orbit coupling, which would split Au 5d."], "caution": "Some of these results are doubtful; see the notes after them.", "values": {"filled_shells": {"Cu 3d": {"electrons_per_atom": 9.8, "centre_eV": -2.52, "lower_mark_eV": -4.4, "upper_mark_eV": -1.8}, "Au 5d": {"electrons_per_atom": 9.7, "centre_eV": -4.88, "lower_mark_eV": -6.7, "upper_mark_eV": -2.7}, "Al 3p": {"electrons_per_atom": 2.6, "centre_eV": -4.75, "lower_mark_eV": -7.9, "upper_mark_eV": -0.6}}, "states_at_the_fermi_level_per_eV_per_atom": 0.29, "mean_states_per_eV_per_atom_in_ranges_from_the_fermi_level": {"−1.5 to 0 eV": 0.32, "−0.3 to 0 eV": 0.3, "0 to 0.3 eV": 0.27, "0 to 1.5 eV": 0.25}, "shares_at_the_fermi_level_percent": {"Au 5d": 20, "Al 3p": 17, "Cu 3d": 9, "the rest": 53}, "states_at_the_fermi_level_per_eV_per_atom_of_its_element": {"Cu 3d": 0.12, "Au 5d": 0.088, "Al 3p": 0.44}}, "structure": {"cell": {"a": 8.229, "c": 4.208}, "sites": [["Cu", "4f", 0.3074, 0.3074, 0], ["Au", "4g", 0.3672, 0.6328, 0], ["Au", "8i", 0.0201, 0.6786, 0], ["Al", "2a", 0, 0, 0]], "relaxed_in": "r²SCAN", "starting_structure": "a calculated one from the Alexandria database"}, "ground_state": {"method": "r²SCAN", "program": "our DFT code", "energy_above_hull_meV_per_atom": 0, "magnetic_order": "none"}, "notes_on_the_results": {"notes": ["Within 1.5 eV of the Fermi level the density of states, per eV and atom and averaged over about 0.1 eV, is highest (0.42) at the lower end of that range. Within 1.5 eV of the Fermi level it is lowest (0.21) at +0.70 eV.", "The rest of the states lies in shells that aren't named, such as most elements' outer s, or in no orbital, as between the atoms. At the Fermi level it is so large that the named shells are a poor description. Most metals' empty p shells aren't projected on, so their neighbours' counts and shares take in part of that weight."]}, "run_times": {"this_property": ["Our DFT code, r²SCAN single point with density of states (18 atoms, 225 k-points, 1,024-point k-mesh for the density of states): 69 s on 16 vCPUs (Intel Xeon)."]}}